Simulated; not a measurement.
{"formula": "Sr2PbSi3O9", "space_group": "P-1", "property": "electric field gradients and quadrupole couplings", "method": {"name": "r²SCAN", "program": "dft", "known_error": "In our tests on 74 crystals, 83 quadrupole couplings of various elements lay typically 10% from the measured ones, and within 25% four times in five, though small ones can be far off."}, "notes": ["The gradients are for atoms at rest. Vzz is the tensor's principal value of largest size. A coupling is the size of eQVzz/h, for the isotope's tabulated quadrupole moment Q (Stone, IAEA, INDC(NDS)-0833, 2021). A site's number counts its element's sites in the structure's order.", "Spin–orbit coupling is left out, which can move the gradients at and beside Pb. In our tests it moved some heavy elements' by next to nothing, and Bi's in Bi₂Se₃ by over half.", "We haven't compared a gradient at Pb with measurement, so the known error doesn't cover it.", "The remaining notes are on the crystal's structure and ground state.", "The gap in r²SCAN is typically 20 to 30% too narrow, by our tests.", "With spin–orbit coupling a gap in r²SCAN is usually too narrow, so it needn't be nearer the real one than the gap without."], "caution": "Some of these results are doubtful; see the notes after them.", "values": {"sites": {"Sr1": {"Vzz_1e21_V_per_m2": 6.58, "asymmetry": 0.58, "isotope": "87Sr", "quadrupole_coupling_size_MHz": 48.5, "highest_NQR_line_MHz": 7.86}, "Sr2": {"Vzz_1e21_V_per_m2": 7.59, "asymmetry": 0.78, "isotope": "87Sr", "quadrupole_coupling_size_MHz": 56.0, "highest_NQR_line_MHz": 8.85}, "Pb": {"Vzz_1e21_V_per_m2": 17.1, "asymmetry": 0.85}, "Si1": {"Vzz_1e21_V_per_m2": 2.94, "asymmetry": 0.37}, "Si2": {"Vzz_1e21_V_per_m2": 2.87, "asymmetry": 0.52}, "Si3": {"Vzz_1e21_V_per_m2": -3.9, "asymmetry": 0.98}, "O1": {"Vzz_1e21_V_per_m2": 7.28, "asymmetry": 0.54, "Vzz_axis": "at 28° to its shortest bond (to Si)", "isotope": "17O", "quadrupole_coupling_size_MHz": 4.51, "highest_NQR_line_MHz": 1.29}, "O2": {"Vzz_1e21_V_per_m2": 7.23, "asymmetry": 0.68, "Vzz_axis": "at 27° to its shortest bond (to Si)", "isotope": "17O", "quadrupole_coupling_size_MHz": 4.48, "highest_NQR_line_MHz": 1.25}, "O3": {"Vzz_1e21_V_per_m2": 4.03, "asymmetry": 0.54, "Vzz_axis": "towards a neighbouring Si", "isotope": "17O", "quadrupole_coupling_size_MHz": 2.5, "highest_NQR_line_MHz": 0.713}, "O4": {"Vzz_1e21_V_per_m2": 4.51, "asymmetry": 0.09, "Vzz_axis": "towards a neighbouring Si", "isotope": "17O", "quadrupole_coupling_size_MHz": 2.79, "highest_NQR_line_MHz": 0.836}, "O5": {"Vzz_1e21_V_per_m2": 4.24, "asymmetry": 0.5, "Vzz_axis": "at 29° to its shortest bond (to Si)", "isotope": "17O", "quadrupole_coupling_size_MHz": 2.62, "highest_NQR_line_MHz": 0.754}, "O6": {"Vzz_1e21_V_per_m2": 3.84, "asymmetry": 0.4, "Vzz_axis": "at 12° to its shortest bond (to Si)", "isotope": "17O", "quadrupole_coupling_size_MHz": 2.38, "highest_NQR_line_MHz": 0.693}, "O7": {"Vzz_1e21_V_per_m2": 7.28, "asymmetry": 0.67, "Vzz_axis": "at 28° to its shortest bond (to Si)", "isotope": "17O", "quadrupole_coupling_size_MHz": 4.51, "highest_NQR_line_MHz": 1.26}, "O8": {"Vzz_1e21_V_per_m2": 3.86, "asymmetry": 0.79, "Vzz_axis": "at 20° to its shortest bond (to Si)", "isotope": "17O", "quadrupole_coupling_size_MHz": 2.39, "highest_NQR_line_MHz": 0.654}, "O9": {"Vzz_1e21_V_per_m2": 5.39, "asymmetry": 0.32, "Vzz_axis": "at 12° to its shortest bond (to Si)", "isotope": "17O", "quadrupole_coupling_size_MHz": 3.34, "highest_NQR_line_MHz": 0.982}}}, "structure": {"cell": {"a": 6.966, "b": 7.024, "c": 9.798, "alpha": 86.15, "beta": 69.85, "gamma": 75.01}, "sites": [["Sr", "2i", 0.239, 0.0747, 0.1566], ["Sr", "2i", 0.2457, 0.7612, 0.497], ["Pb", "2i", 0.4105, 0.5974, 0.8359], ["Si", "2i", 0.1147, 0.616, 0.2143], ["Si", "2i", 0.2348, 0.0493, 0.7871], ["Si", "2i", 0.2519, 0.2659, 0.5164], ["O", "2i", 0.0359, 0.2383, 0.8705], ["O", "2i", 0.0554, 0.4345, 0.63], ["O", "2i", 0.1443, 0.8767, 0.7515], ["O", "2i", 0.164, 0.1319, 0.4389], ["O", "2i", 0.2609, 0.4175, 0.123], ["O", "2i", 0.2685, 0.7334, 0.2421], ["O", "2i", 0.367, 0.1381, 0.6313], ["O", "2i", 0.3788, 0.9624, 0.8859], ["O", "2i", 0.4197, 0.3812, 0.4144]], "relaxed_in": "r²SCAN", "starting_structure": "a guess, made by putting other elements into another crystal's structure, and relaxing or resizing it with learned potentials"}, "ground_state": {"method": "r²SCAN", "program": "dft", "energy_above_hull_meV_per_atom": 5, "magnetic_order": "none"}, "notes_on_the_results": {"notes": ["By Löwdin's projections, O1's p orbital along the axis of Vzz holds 1.59 electrons, and the two across it 1.79 each on average; O2's p orbital along the axis of Vzz holds 1.59 electrons, and the two across it 1.78 each on average; O7's p orbital along the axis of Vzz holds 1.59 electrons, and the two across it 1.78 each on average. These counts move charge from anions to cations, so they compare only between sites with like neighbours, and to about 0.03 electron. In our tests an imbalance of under 0.2 electron followed the gradient poorly.", "Where the asymmetry is near 1, Vzz's sign and axis say little."]}, "run_times": {"this_property": ["r²SCAN single point with electric field gradients (30 atoms, 120 k-points): 27 s on 16 vCPUs (Intel Xeon).", "r²SCAN single point (30 atoms, 120 k-points): 32 s on 16 vCPUs (AMD EPYC).", "Together these used 16 vCPU-minutes."]}}